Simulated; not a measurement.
{"formula": "YVO4", "space_group": "Cmcm", "property": "point defect", "of": {"defect": "interstitial Y"}, "method": {"name": "r²SCAN supercell at one k-point, searched from several starting structures in PBEsol, relaxed in VASP, given its energies by single points in our DFT code, corrected for its size, and set against HSE06's band edges", "program": "VASP 6.6.1 for the supercells' structures, with our DFT code for their energies, our DFT code for the band edges and the permittivity, and pydefect 0.10.1 for the correction", "known_error": "This sort of defect wasn't checked systematically, but donors' levels deeper than 0.1 eV were 0.4 eV from measured ones on average, and anion vacancies' 0.6 eV; formation energies were 0.5 eV off for Schottky and Frenkel pairs, nearly all in halides, and a like calculation of neutral oxygen vacancies was 0.8 eV off. All those tests but the oxygen vacancies' had VASP's energies for the supercells, and not our DFT code's. The cells weren't relaxed again in our DFT code, which would usually change the energies only slightly. A capture's relaxation and emission peak are more sensitive to that."}, "notes": ["Charges from +3 to +1 were calculated, in a supercell of 72 atoms whose images lie 9.7 Å apart. There, at one mean-value k-point, away from Γ, VASP relaxed ten defect structures with PBEsol, and then, with r²SCAN, the best at each charge that the defect held. A relaxation stops, often at its first step in the second functional, once it is predicted to gain under 4 meV more in the first or 8 meV in the second, and that gain is counted. One that runs out of steps may have up to 50 meV left. The size correction (after Kumagai and Oba) uses a static permittivity of 9.8 to 16.8 by axis.", "The remaining notes are on the crystal's structure and ground state.", "In our tests on thirteen oxides of pentavalent V, the gap in r²SCAN was from 13% narrower than the measured one to 30% wider, and more often wider."], "caution": "Some of these results are doubtful; see the notes after them.", "values": {"host_band_gap_eV": 4.88, "stable_charges": [3, 2, 1, 0], "further_charges_may_be_stable": true, "transition_levels": [{"charges": "+3/+2", "above_valence_band_eV": 3.29, "below_conduction_band_eV": 1.59}, {"charges": "+2/+1", "above_valence_band_eV": 3.69, "below_conduction_band_eV": 1.19}, {"charges": "+1/0", "above_valence_band_eV": null, "below_conduction_band_eV": null}], "formation_energy_with_fermi_level_at_valence_band_top_eV": {"+3": -8.02, "+2": -4.73, "+1": -1.05, "0": null}, "formation_energy_with_fermi_level_in_mid_gap_eV": -0.7, "growth_for_these_energies": {"favours_the_defect": "most", "chemical_potentials_from_elements_at_0_K_eV": {"Y": -6.06}, "in_equilibrium_with": ["solid Y₅V₂O₁₂ from Alexandria", "solid V₄O₇ from the Materials Project"]}, "opposite_growth": {"chemical_potentials_from_elements_at_0_K_eV": {"Y": -8.86}, "in_equilibrium_with": ["O₂ gas at 1000 K and 1 bar", "solid V₂O₅ from our own calculations"], "adds_to_formation_energy_eV": 2.8}, "unpaired_electrons": {"+3": 0, "+2": 1, "+1": 2}, "capture_of_a_carrier": {"charge_before": 2, "captures": "hole", "zero_phonon_line_eV": 3.29, "relaxation_energy_eV": 1.24, "mean_phonon_energy_meV": 73, "huang_rhys_factor": 17.1, "classical_barrier_to_nonradiative_capture_eV": 0.85, "emission_peak_if_radiative_eV": 2.05, "emission_width_at_300_K_eV": 0.75}}, "structure": {"cell": {"a": 5.781, "b": 8.639, "c": 7.165}, "sites": [["Y", "4a", 0, 0, 0], ["V", "4c", 0, 0.3648, 0.25], ["O", "8f", 0, 0.2555, 0.0582], ["O", "8g", 0.2452, 0.9757, 0.25]], "relaxed_in": "r²SCAN", "starting_structure": "a calculated one from the Open Quantum Materials Database"}, "ground_state": {"method": "r²SCAN", "program": "our DFT code", "energy_above_hull_meV_per_atom": 97, "magnetic_order": "none"}, "notes_on_the_results": {"notes": ["Aligned by the mean electrostatic potential, HSE06's valence-band top lies 0.68 eV below r²SCAN's, and its conduction-band bottom 0.53 eV above r²SCAN's, whose gap is 3.66 eV with the supercell's settings. Unless it is said below, a deep level stays put while those edges move, so its depth changes by that edge's shift.", "The formation energies and levels are from single points in our DFT code with r²SCAN, at the same k-point, on the structures that VASP relaxed: the perfect cell's and the defect's at charges of +3, +2 and +1. The elements' energies are our DFT code's too, as the chemical potentials are. The structures, the spins, the orbitals that decide which states count, the band masses and the relaxation that follows a capture are VASP's. So are r²SCAN's own gap and band edges above, and the energy by which the perfect crystal traps a carrier, which therefore compares only roughly with the energies here.", "The level (+1/0) isn't given: a further electron may well be held like the one before it, but this method can't show how deeply. It isn't known whether the defect can turn negative.", "At a charge of +3, it has 6 O at 2.21 to 2.60 Å. At a charge of +2, with one unpaired electron and 85% of the atoms' spin on one V, it has 5 O at 2.21 to 2.51 Å. At a charge of +1, with two unpaired electrons and 87% of the atoms' spin on two V, it has 7 O at 2.22 to 2.49 Å.", "From its element at 0 K, whatever else that would form, it costs 6.06 eV less.", "At a charge of +2 the defect can capture a hole from the valence-band top, which frees 3.29 eV. The atoms then move, by 2.7 amu^½ Å in mass-weighted distance, and give 1.24 eV to phonons, so the emission peaks at 2.05 eV. Of that relaxation, 0.37 eV is the correction for the cell's size, mostly for the ions' polarisation beyond it. The motion and its forces are only those within the cell. By the forces that set off that motion, the phonons' mean energy is 73 meV, and so the Huang–Rhys factor is 17. That makes the band 0.71 eV wide at half its height in the cold, and 0.75 eV at 300 K. The two states' parabolas cross 0.85 eV up, which is the classical barrier to capture without light. Any error in HSE06's gap passes into these energies. Stiff modes rule the phonons' mean energy, so the Huang–Rhys factor is a lower bound. The hole is taken from its band's edge, though by this method it first traps itself in this crystal, by 0.57 eV, which would lower the zero-phonon line by as much. In our tests in GaN, this method's emission peaks were 0.15 to 0.9 eV too low.", "These numbers aren't settled, and are only for information. With the Fermi level at the valence-band top, the formation energy came out at 3.70 eV or less at a charge of 0. A bound isn't a run's energy, but that of the next charge with a weakly bound carrier added.", "O₂ is taken as no richer than at 1000 K and 1 bar, and all else is at 0 K. With the Fermi level less than 2.67 eV above the valence-band top its energy is below zero, so it would form until it had pushed the Fermi level back.", "The size correction reaches 1.7 eV, so the energy at a charge of +3 is less sure. Each charge's spin was chosen at a k-point that splits degenerate levels, and in PBEsol unless another came close there, so a higher one may be the true one. Only its likeliest places were calculated, so a lower one may have been missed. Only the nearest neighbours are listed, so longer bonds may be left out. Where Y has a partly filled d shell, its levels are less sure, since r²SCAN misplaces such a shell. In such a compound of V, HSE06's gap may be too wide as well as too narrow, and the levels' depths err with it. The edges' error also passes into the formation energies of charged states, and of those with a shallow or localised carrier.", "The remaining notes are on the crystal's structure and ground state.", "The crystal lies 97 meV per atom above another structure of this formula, a measured one (COD 9009764) in space group I4_1/amd."]}, "run_times": {"this_property": ["Our DFT code, r²SCAN single point (12 atoms, 48 k-points): 8 s on 4 vCPUs (Intel Xeon).", "Our DFT code, HSE06 single point with band energies (12 atoms, 32 k-points, bands at 1 k-point): 20 s on 16 vCPUs (AMD EPYC).", "Our DFT code, r²SCAN single point with band energies (12 atoms, 120 k-points, bands at 4 k-points): 14 s on 4 vCPUs (Intel Xeon).", "Our DFT code, r²SCAN DFPT Γ-point phonons, permittivity and Born charges with their ground state (12 atoms, 48 k-points, further k-points of its own for the field's response): 18 s on 16 vCPUs (AMD EPYC).", "pydefect, finite-size charge corrections, 15 runs: 2 to 4 s each on 4 vCPUs, summing to 41 s.", "Our DFT code, r²SCAN single point, 4 runs (1 k-point): from 25 s (73 atoms, charged cell) to 53 s (73 atoms, spin-polarised, charged cell) on 4 vCPUs (Intel Xeon), summing to 3.0 min.", "Its runs, timed or not, include those on the perfect crystal, and any on an element, but not those behind its hull of competing phases."]}}